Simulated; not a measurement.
{"formula": "Zr4GaC3", "space_group": "P6_3/mmc", "property": "plasma frequency and Fermi velocity", "method": {"name": "r²SCAN", "program": "The DFT code and BoltzTraP2 26.3.1", "known_error": "In our tests on 28 metals, its plasma frequencies missed the measured ones by 13% in the median and were mostly too high, most of all in the magnets Fe and FeSn, at 1.7 and 2.6 times the measured."}, "notes": ["BoltzTraP2 interpolated the bands from 88 irreducible k-points. The sums over the Fermi surface are at 300 K, without spin–orbit coupling. The plasma frequency is Drude's, unscreened. All electrons are taken to have one mean free path λ, which isn't calculated. Correlations that make electrons heavier are left out."], "structure": {"cell": {"a": 3.348, "c": 24.834}, "sites": [["Zr", "4e", 0, 0, 0.159], ["Zr", "4f", "1/3", "2/3", 0.0529], ["Ga", "2c", "1/3", "2/3", 0.25], ["C", "2a", 0, 0, 0], ["C", "4f", "1/3", "2/3", 0.612]], "relaxed_in": "r²SCAN", "starting_structure": "a calculated one, made by putting other elements into a structure from the Materials Project or the Crystallography Open Database and relaxing it with the learned potential PET-OMat"}, "values": {"plasma_frequency_eV": 3.12, "rms_fermi_velocity_1e5_m_per_s": 5.67, "resistivity_times_mean_free_path_1e-16_ohm_m2": 29.1, "lowest_plasma_frequency_eV": 1.17, "highest_plasma_frequency_eV": 3.73, "resistivity_times_mean_free_path_along_best_axis_1e-16_ohm_m2": 20.5, "resistivity_times_mean_free_path_along_worst_axis_1e-16_ohm_m2": 178}, "ground_state": {"method": "r²SCAN", "program": "dft", "energy_above_hull_meV_per_atom": 0, "magnetic_order": "none"}, "notes_on_the_results": {"notes": ["The plasma frequency is 3.73 eV in the ab plane and 1.17 along c, with a root mean square of 3.12.", "The resistivity times λ is 20.5 × 10⁻¹⁶ Ω m² in the ab plane and 178 along c, with a harmonic mean of 29.1."]}, "run_times": {"this_property": ["r²SCAN single point with band energies, 3 runs (16 atoms, 288 k-points): from 9 s (bands at 48 k-points) to 21 s (bands at 320 k-points) on 16 vCPUs (AMD EPYC), summing to 43 s.", "BoltzTraP2, band interpolation and Boltzmann transport, 2 runs (16 atoms, 5 bands): 4 s (48 irreducible k-points) and 4 s (88 irreducible k-points) on 4 vCPUs (AMD EPYC).", "Together these used 12 vCPU-minutes."]}}